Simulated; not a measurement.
{"formula": "TbGa", "space_group": "Cmcm", "property": "orbital make-up of the electronic states", "method": {"name": "r²SCAN, with Löwdin's projections of the states", "program": "our DFT code", "known_error": "In our tests on 61 crystals, our DFT code and VASP agreed within 0.05 eV on a centre and 1 point on a share nine times in ten, but another choice of orbitals often changes a share by 10 to 60% of itself, and typically moves a centre by 0.1 eV, or by 0.3 for an early metal's d and 0.7 for a metal's p."}, "notes": ["Our DFT code projects the states on free atoms' orbitals, made orthogonal by Löwdin's method, and our own script averages over energy, so counts and shares are approximate.", "A shell's centre is the mean energy of the middle 80% of its filled states, over all its element's atoms, and its marks are the means around their 10% and 90% points. Its count includes its share of the bonds, so a formally empty shell has one too.", "Energies are from the Fermi level, and states are counted down to −17 eV. A shell may have gaps between its marks, so its centre is a mean and needn't be a level. Weight in a distant band can pull a mark far out, and the centre too.", "Densities of states are of both spins, and are converged to about 5%, except beside narrow peaks and in dips. Those at the Fermi level are averaged over about 0.1 eV, so beside a steep edge they take in its tail.", "The rest of the states lies in shells that aren't named, such as most elements' outer s, or in no orbital, as between the atoms. Most metals' empty p shells aren't projected on, so their neighbours' counts and shares take in part of that weight.", "The d shell of Tb is wide enough to take in part of the neighbours' states, so its weight in the filled states and at the Fermi level can be too high.", "The remaining notes are on the crystal's structure and ground state.", "Tb is calculated as trivalent, with its 4f electrons held in the core, so their moment and levels are left out. Its PAW file is pslibrary's, regenerated with an added f projector that was set by agreement with VASP."], "caution": "The crystal's structure or ground state is in some doubt; see the notes after the results.", "values": {"filled_shells": {"Tb 5d": {"electrons_per_atom": 2.0, "centre_eV": -1.55, "lower_mark_eV": -5.6, "upper_mark_eV": -0.2}, "Ga 4s": {"electrons_per_atom": 1.1, "centre_eV": -6.12, "lower_mark_eV": -8.1, "upper_mark_eV": -3.0}, "Ga 4p": {"electrons_per_atom": 2.4, "centre_eV": -1.75, "lower_mark_eV": -5.5, "upper_mark_eV": -0.4}}, "states_at_the_fermi_level_per_eV_per_atom": 0.57, "mean_states_per_eV_per_atom_in_ranges_from_the_fermi_level": {"−1.5 to 0 eV": 0.87, "−0.3 to 0 eV": 0.68, "0 to 0.3 eV": 0.54, "0 to 1.5 eV": 0.54}, "shares_at_the_fermi_level_percent": {"Tb 5d": 70, "Ga 4p": 26, "Ga 4s": 1, "the rest": 4}, "states_at_the_fermi_level_per_eV_per_atom_of_its_element": {"Tb 5d": 0.8, "Ga 4s": 0.007, "Ga 4p": 0.3}}, "structure": {"cell": {"a": 4.334, "b": 10.894, "c": 4.069}, "sites": [["Tb", "4c", 0, 0.1392, 0.25], ["Ga", "4c", 0, 0.4261, 0.25]], "relaxed_in": "r²SCAN", "starting_structure": "a measured one from the Crystallography Open Database"}, "ground_state": {"method": "r²SCAN", "program": "our DFT code", "energy_above_hull_meV_per_atom": 0, "magnetic_order_without_4f_moments": "ferromagnetic"}, "notes_on_the_results": {"notes": ["Within 1.5 eV of the Fermi level the density of states, per eV and atom and averaged over about 0.1 eV, is highest (1.56) at −0.65 eV. It stays above half of that from −0.97 to −0.33 eV. Within 1.5 eV of the Fermi level it is lowest (0.41) at the upper end of that range.", "The remaining notes are on the crystal's structure and ground state.", "DFT often gives a metal weak moments, outside its 4f shells, that the real one lacks, so this one's may not be real."]}, "run_times": {"this_property": ["Our DFT code, r²SCAN single point with density of states (4 atoms, 9×9×9 k-mesh, 16×16×16 k-mesh for the density of states, spin-polarised): 26 s on 16 vCPUs (AMD EPYC)."]}}